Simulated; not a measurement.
{"material": "monolayer BiOCl on Sn(101)", "family": "contacts to monolayer semiconductors", "design": {"channel": "BiOCl", "contact": "Sn", "face": "(101)"}, "system": "monolayer BiOCl on Sn(101)", "channel": "BiOCl", "contact": "Sn", "contact_structure": "white tin", "contact_face": "(101)", "method": "One unstrained sheet on a slab of the contact, relaxed in r²SCAN+rVV10 by our DFT code, with 0.1 eV of Gaussian smearing, from a structure that the learned potential PET-MAD had chosen and relaxed. The Fermi level and the electrostatic potential are from r²SCAN+rVV10 single points in our DFT code. The work of separation is from r²SCAN+rVV10 single points on the whole and its two parts, in our DFT code. The free sheet's HSE06 band edges, from our DFT code, with spin–orbit shifts from HSE06 runs with and without the coupling in our DFT code, are placed by the electrostatic potential at the sheet's innermost atoms. The values are the cells' weighted mean. The check against measurements used spin–orbit shifts from r²SCAN+rVV10 in VASP, and wasn't repeated with the shifts that are used here.", "check_against_measurements": {"summary": "Against published spectra of 18 monolayers on clean conductors (such as those of Bruix et al.), hole barriers were 0.20 eV off (root mean square, and 0.64 at worst), and the change from one channel to another 0.13 eV off, while three monolayer transistors' electron barriers (Xing et al. and Liu et al.) were 0.16 to 0.63 eV under the calculated ones. The change from one contact to another is much less sure: in those spectra it was 0.23 eV off, no better than predicting no change (0.20), and in devices, mostly of thicker flakes that were calculated as one sheet, it was 0.34 eV off against 0.42, a gain that rests on one laboratory's series, with only 5 of 14 large calculated changes measured at half their size or more. One more measured contact gave no result, as its relaxation didn't settle. A later comparison, with one spectrum each of MoSSe, WSSe, PtTe₂, phosphorene, arsenene and PbI₂ (such as that of Sakano et al.), was worse: their hole barriers were 0.38 eV off (0.73 for phosphorene), and a change of channel 0.41 eV, against 0.73 for predicting none. Beyond those, only the dichalcogenides of Mo and W, PtSe₂, InSe and GaSe were compared. The other properties, the metallic compounds and most of the other contacts weren't.", "properties": {"electron barrier": {"bar": "missed, with an error of 0.23 eV in a change of contact in spectra, against 0.20 for predicting no change, though it met the bar in devices and, over all the spectra, for a change of channel", "least_change_taken_as_resolved": "0.45 eV"}, "hole barrier": {"bar": "missed, with an error of 0.23 eV in a change of contact in spectra, against 0.20 for predicting no change, though it met the bar in devices and, over all the spectra, for a change of channel", "least_change_taken_as_resolved": "0.45 eV"}}, "failed": {"a barrier's change between two contacts, against spectra": "an error in a change of 0.23 eV, against a bar of 0.40 and 0.20 for predicting no change, though it beat that against devices"}}, "limits": "This is an ideal, clean and static contact to an undoped sheet, unlike a metal that is evaporated straight onto one. The free sheet's edges are moved rigidly, which leaves out the contact's screening of the gap and the mixing of their states. Barriers read from transistors can be far lower. Only pure Fe, Co and Ni have spin, and no charge density wave is looked for, though a contact's free top layer can relax into one. The sheet can shift one thin slab's work function by up to about 0.3 eV.", "caution": "Some of these results are doubtful; see the notes after them.", "definitions": "The electron barrier is the sheet's conduction edge less the Fermi level, and the hole barrier the Fermi level less its valence edge. The spacing is between the two facing planes of atoms. The work of separation parts the two without letting either relax.", "free_sheet": {"structure": "matlockite type", "lattice_A": [3.851, 3.851], "ionisation_energy_eV": 8.152, "electron_affinity_eV": 4.731}, "values": {"electron_barrier_eV": -0.35, "hole_barrier_eV": 3.772, "work_function_of_slab_underside_eV": 4.186, "vacuum_level_change_on_adding_sheet_eV": 0.225, "rigid_work_of_separation_J_per_m2": 0.266, "spacing_between_outer_planes_A": 3.226}, "cells": [{"contact_thickness": "8 planes", "contact_strains": [0.0192, -0.0284], "area_A2": 192.84, "weight": 0.5, "values": {"electron_barrier_eV": -0.363, "hole_barrier_eV": 3.785, "work_function_of_slab_underside_eV": 4.173, "vacuum_level_change_on_adding_sheet_eV": 0.227, "rigid_work_of_separation_J_per_m2": 0.258, "spacing_between_outer_planes_A": 3.26}, "largest_force_eV_per_A": 0.024, "structure_from_learned_potential": {"cell_A": [[-7.703, -3.851, 0.0], [11.554, -19.257, 0.0], [0.0, 0.0, 31.197]], "symbols": ["Bi", "Cl", "Bi", "O", "O", "Cl", "Bi", "Cl", "Bi", "O", "O", "Cl", "Bi", "Cl", "Bi", "O", "O", "Cl", "Bi", "Cl", "Bi", "O", "O", "Cl", "Bi", "Cl", "Bi", "O", "O", "Cl", "Bi", "Cl", "Bi", "O", "O", "Cl", "Bi", "Cl", "Bi", "O", "O", "Cl", "Bi", "Cl", "Bi", "O", "O", "Cl", "Bi", "Cl", "Bi", "O", "O", "Cl", "Bi", "Cl", "Bi", "O", "O", "Cl", "Bi", "Cl", "Bi", "O", "O", "Cl", "Bi", "Cl", "Bi", "O", "O", "Cl", "Bi", "Cl", "Bi", "O", "O", "Cl", "Sn", "Sn", "Sn", "Sn", "Sn", "Sn", "Sn", "Sn", "Sn", "Sn", "Sn", "Sn", "Sn", "Sn", "Sn", "Sn", "Sn", "Sn", "Sn", "Sn", "Sn", "Sn", "Sn", "Sn", "Sn", "Sn", "Sn", "Sn", "Sn", "Sn", "Sn", "Sn", "Sn", "Sn", "Sn", "Sn", "Sn", "Sn", "Sn", "Sn", "Sn", "Sn", "Sn", "Sn", "Sn", "Sn", "Sn", "Sn", "Sn", "Sn", "Sn", "Sn", "Sn", "Sn", "Sn", "Sn", "Sn", "Sn", "Sn", "Sn", "Sn", "Sn", "Sn", "Sn", "Sn", "Sn", "Sn", "Sn", "Sn", "Sn", "Sn", "Sn", "Sn", "Sn", "Sn", "Sn", "Sn", "Sn", "Sn", "Sn"], "positions_A": [[2.775, -27.794, 22.807], [4.705, -25.871, 24.193], [4.702, -25.876, 20.275], [2.779, -25.872, 21.524], [4.703, -27.797, 21.53], [2.787, -27.801, 18.812], [2.78, -23.948, 22.804], [4.706, -22.022, 24.193], [4.702, -22.022, 20.276], [2.781, -22.023, 21.527], [4.705, -23.946, 21.52], [2.779, -23.959, 18.8], [6.628, -35.499, 22.804], [8.558, -33.579, 24.194], [8.56, -33.576, 20.287], [6.628, -33.574, 21.526], [8.558, -35.5, 21.528], [6.625, -35.502, 18.822], [6.627, -31.651, 22.808], [8.557, -29.723, 24.197], [8.558, -29.721, 20.292], [6.629, -29.726, 21.533], [8.556, -31.651, 21.531], [6.631, -31.659, 18.809], [6.629, -27.796, 22.808], [8.556, -25.87, 24.195], [8.556, -25.874, 20.278], [6.631, -25.872, 21.524], [8.557, -27.796, 21.532], [6.632, -27.804, 18.829], [6.63, -23.946, 22.799], [8.557, -22.021, 24.193], [8.556, -22.02, 20.274], [6.63, -22.02, 21.521], [8.556, -23.944, 21.522], [6.633, -23.944, 18.794], [6.63, -20.098, 22.806], [8.559, -18.172, 24.194], [8.558, -18.173, 20.286], [6.63, -18.169, 21.531], [8.558, -20.097, 21.527], [6.63, -20.076, 18.821], [10.482, -39.35, 22.805], [12.409, -37.425, 24.194], [12.411, -37.424, 20.279], [10.484, -37.426, 21.524], [12.408, -39.352, 21.527], [10.48, -39.353, 18.818], [10.484, -35.504, 22.806], [12.41, -33.575, 24.194], [12.403, -33.575, 20.273], [10.484, -33.574, 21.528], [12.411, -35.499, 21.524], [10.49, -35.493, 18.812], [10.481, -31.652, 22.812], [12.407, -29.726, 24.197], [12.398, -29.731, 20.28], [10.481, -29.725, 21.533], [12.403, -31.649, 21.526], [10.477, -31.642, 18.792], [10.481, -27.796, 22.813], [12.406, -25.872, 24.196], [12.399, -25.872, 20.291], [10.48, -25.871, 21.532], [12.406, -27.8, 21.53], [10.477, -27.795, 18.819], [14.331, -39.354, 22.809], [16.259, -37.428, 24.192], [16.256, -37.431, 20.289], [14.332, -37.427, 21.53], [16.257, -39.356, 21.529], [14.324, -39.366, 18.811], [14.334, -35.496, 22.804], [16.26, -33.572, 24.193], [16.255, -33.569, 20.277], [14.333, -33.573, 21.523], [16.26, -35.498, 21.526], [14.343, -35.508, 18.808], [0.046, 0.182, 15.665], [1.597, -4.071, 15.663], [3.143, -8.303, 15.665], [4.659, -12.608, 15.688], [6.217, -16.816, 15.676], [-3.808, -1.8, 15.682], [-2.268, -6.055, 15.68], [-0.711, -10.245, 15.667], [0.803, -14.484, 15.67], [2.373, -18.688, 15.648], [4.936, -20.166, 15.3], [-5.084, -5.151, 15.342], [-3.531, -9.393, 15.314], [5.68, -9.822, 15.301], [7.243, -14.044, 15.291], [8.778, -18.277, 15.293], [-1.236, -3.265, 15.289], [0.326, -7.469, 15.294], [1.85, -11.717, 15.297], [3.404, -15.907, 15.345], [-0.522, -1.396, 12.98], [1.018, -5.633, 12.98], [2.559, -9.87, 12.98], [4.099, -14.106, 12.98], [5.64, -18.343, 12.98], [-4.374, -3.322, 12.98], [-2.833, -7.559, 12.98], [-1.293, -11.796, 12.98], [0.248, -16.032, 12.98], [9.491, -16.417, 12.98], [4.353, -21.774, 12.654], [-5.661, -6.753, 12.654], [3.583, -7.138, 12.654], [5.123, -11.374, 12.654], [6.664, -15.611, 12.654], [8.205, -19.848, 12.654], [-1.809, -4.827, 12.654], [-0.269, -9.064, 12.654], [1.272, -13.3, 12.654], [2.812, -17.537, 12.654], [-1.045, -2.793, 10.087], [0.496, -7.03, 10.087], [2.036, -11.266, 10.087], [3.577, -15.503, 10.087], [5.117, -19.74, 10.087], [-4.896, -4.719, 10.087], [-3.356, -8.955, 10.087], [-1.815, -13.192, 10.087], [7.428, -13.577, 10.087], [8.969, -17.814, 10.087], [-0.021, -0.061, 9.678], [1.52, -4.298, 9.678], [3.06, -8.534, 9.678], [4.601, -12.771, 9.678], [6.142, -17.008, 9.678], [-3.872, -1.987, 9.678], [-2.332, -6.224, 9.678], [-0.791, -10.46, 9.678], [0.75, -14.697, 9.678], [2.29, -18.933, 9.678], [-1.568, -4.19, 7.414], [-0.027, -8.426, 7.414], [1.514, -12.663, 7.414], [3.054, -16.899, 7.414], [4.595, -21.136, 7.414], [-5.419, -6.115, 7.414], [3.825, -6.5, 7.414], [5.365, -10.737, 7.414], [6.906, -14.974, 7.414], [8.446, -19.21, 7.414], [-0.543, -1.458, 7.0], [0.997, -5.694, 7.0], [2.538, -9.931, 7.0], [4.078, -14.168, 7.0], [5.619, -18.404, 7.0], [-4.395, -3.383, 7.0], [-2.854, -7.62, 7.0], [-1.314, -11.857, 7.0], [0.227, -16.093, 7.0], [9.47, -16.478, 7.0]]}, "structure_after_dft": {"cell_A": [[-7.703, -3.851, 0.0], [11.554, -19.257, 0.0], [0.0, 0.0, 31.197]], "symbols": ["Bi", "Cl", "Bi", "O", "O", "Cl", "Bi", "Cl", "Bi", "O", "O", "Cl", "Bi", "Cl", "Bi", "O", "O", "Cl", "Bi", "Cl", "Bi", "O", "O", "Cl", "Bi", "Cl", "Bi", "O", "O", "Cl", "Bi", "Cl", "Bi", "O", "O", "Cl", "Bi", "Cl", "Bi", "O", "O", "Cl", "Bi", "Cl", "Bi", "O", "O", "Cl", "Bi", "Cl", "Bi", "O", "O", "Cl", "Bi", "Cl", "Bi", "O", "O", "Cl", "Bi", "Cl", "Bi", "O", "O", "Cl", "Bi", "Cl", "Bi", "O", "O", "Cl", "Bi", "Cl", "Bi", "O", "O", "Cl", "Sn", "Sn", "Sn", "Sn", "Sn", "Sn", "Sn", "Sn", "Sn", "Sn", "Sn", "Sn", "Sn", "Sn", "Sn", "Sn", "Sn", "Sn", "Sn", "Sn", "Sn", "Sn", "Sn", "Sn", "Sn", "Sn", "Sn", "Sn", "Sn", "Sn", "Sn", "Sn", "Sn", "Sn", "Sn", "Sn", "Sn", "Sn", "Sn", "Sn", "Sn", "Sn", "Sn", "Sn", "Sn", "Sn", "Sn", "Sn", "Sn", "Sn", "Sn", "Sn", "Sn", "Sn", "Sn", "Sn", "Sn", "Sn", "Sn", "Sn", "Sn", "Sn", "Sn", "Sn", "Sn", "Sn", "Sn", "Sn", "Sn", "Sn", "Sn", "Sn", "Sn", "Sn", "Sn", "Sn", "Sn", "Sn", "Sn", "Sn"], "positions_A": [[2.776, -27.797, 22.808], [4.704, -25.872, 24.19], [4.701, -25.873, 20.277], [2.778, -25.873, 21.535], [4.704, -27.798, 21.54], [2.793, -27.792, 18.888], [2.778, -23.948, 22.806], [4.702, -22.024, 24.19], [4.702, -22.023, 20.273], [2.776, -22.026, 21.536], [4.702, -23.948, 21.534], [2.772, -23.965, 18.865], [6.625, -35.501, 22.806], [8.553, -33.578, 24.192], [8.557, -33.579, 20.278], [6.626, -33.578, 21.536], [8.555, -35.501, 21.54], [6.624, -35.497, 18.889], [6.628, -31.652, 22.805], [8.553, -29.726, 24.192], [8.559, -29.724, 20.282], [6.629, -29.727, 21.54], [8.554, -31.655, 21.536], [6.616, -31.666, 18.888], [6.629, -27.799, 22.806], [8.555, -25.87, 24.191], [8.555, -25.874, 20.276], [6.631, -25.872, 21.536], [8.556, -27.799, 21.538], [6.641, -27.806, 18.897], [6.628, -23.948, 22.803], [8.553, -22.021, 24.19], [8.555, -22.023, 20.275], [6.626, -22.022, 21.532], [8.555, -23.944, 21.536], [6.633, -23.94, 18.866], [6.627, -20.099, 22.805], [8.553, -18.174, 24.191], [8.556, -18.173, 20.282], [6.626, -18.171, 21.54], [8.554, -20.099, 21.537], [6.613, -20.081, 18.887], [10.479, -39.355, 22.808], [12.406, -37.428, 24.192], [12.406, -37.424, 20.283], [10.481, -37.426, 21.54], [12.406, -39.357, 21.54], [10.482, -39.347, 18.903], [10.481, -35.502, 22.808], [12.405, -33.575, 24.192], [12.403, -33.577, 20.27], [10.48, -33.577, 21.535], [12.407, -35.5, 21.538], [10.492, -35.504, 18.878], [10.478, -31.654, 22.808], [12.403, -29.727, 24.192], [12.401, -29.73, 20.279], [10.476, -29.727, 21.54], [12.401, -31.651, 21.537], [10.473, -31.648, 18.855], [10.48, -27.799, 22.81], [12.405, -25.873, 24.191], [12.401, -25.872, 20.286], [10.479, -25.872, 21.541], [12.402, -27.801, 21.54], [10.472, -27.792, 18.886], [14.33, -39.356, 22.809], [16.256, -37.429, 24.191], [16.253, -37.431, 20.285], [14.331, -37.429, 21.543], [16.253, -39.357, 21.537], [14.324, -39.369, 18.876], [14.331, -35.499, 22.809], [16.256, -33.574, 24.192], [16.254, -33.573, 20.284], [14.33, -33.574, 21.537], [16.256, -35.5, 21.54], [14.335, -35.503, 18.887], [0.114, 0.203, 15.613], [1.594, -4.107, 15.622], [3.224, -8.251, 15.576], [4.678, -12.616, 15.651], [6.259, -16.813, 15.606], [-3.753, -1.78, 15.626], [-2.268, -6.093, 15.67], [-0.633, -10.197, 15.597], [0.828, -14.5, 15.664], [2.422, -18.665, 15.592], [4.973, -20.184, 15.294], [-5.082, -5.222, 15.27], [-3.482, -9.363, 15.329], [5.701, -9.883, 15.268], [7.268, -14.064, 15.28], [8.822, -18.313, 15.287], [-1.242, -3.341, 15.25], [0.372, -7.454, 15.308], [1.861, -11.782, 15.254], [3.429, -15.921, 15.304], [-0.522, -1.396, 12.961], [1.018, -5.633, 12.961], [2.559, -9.87, 12.961], [4.099, -14.106, 12.961], [5.64, -18.343, 12.961], [-4.374, -3.322, 12.961], [-2.833, -7.559, 12.961], [-1.293, -11.796, 12.961], [0.248, -16.032, 12.961], [9.491, -16.417, 12.961], [4.353, -21.774, 12.613], [-5.661, -6.753, 12.613], [3.583, -7.138, 12.613], [5.123, -11.374, 12.613], [6.664, -15.611, 12.613], [8.205, -19.848, 12.613], [-1.809, -4.827, 12.613], [-0.269, -9.064, 12.613], [1.272, -13.3, 12.613], [2.812, -17.537, 12.613], [-1.045, -2.793, 10.084], [0.496, -7.03, 10.084], [2.036, -11.266, 10.084], [3.577, -15.503, 10.084], [5.117, -19.74, 10.084], [-4.896, -4.719, 10.084], [-3.356, -8.955, 10.084], [-1.815, -13.192, 10.084], [7.428, -13.577, 10.084], [8.969, -17.814, 10.084], [-0.021, -0.061, 9.673], [1.52, -4.298, 9.673], [3.06, -8.534, 9.673], [4.601, -12.771, 9.673], [6.142, -17.008, 9.673], [-3.872, -1.987, 9.673], [-2.332, -6.224, 9.673], [-0.791, -10.46, 9.673], [0.75, -14.697, 9.673], [2.29, -18.933, 9.673], [-1.568, -4.19, 7.412], [-0.027, -8.426, 7.412], [1.514, -12.663, 7.412], [3.054, -16.899, 7.412], [4.595, -21.136, 7.412], [-5.419, -6.115, 7.412], [3.825, -6.5, 7.412], [5.365, -10.737, 7.412], [6.906, -14.974, 7.412], [8.446, -19.21, 7.412], [-0.543, -1.458, 7.012], [0.997, -5.694, 7.012], [2.538, -9.931, 7.012], [4.078, -14.168, 7.012], [5.619, -18.404, 7.012], [-4.395, -3.383, 7.012], [-2.854, -7.62, 7.012], [-1.314, -11.857, 7.012], [0.227, -16.093, 7.012], [9.47, -16.478, 7.012]]}}, {"contact_thickness": "10 planes", "contact_strains": [0.0192, -0.0284], "area_A2": 192.84, "weight": 0.5, "values": {"electron_barrier_eV": -0.337, "hole_barrier_eV": 3.759, "work_function_of_slab_underside_eV": 4.199, "vacuum_level_change_on_adding_sheet_eV": 0.222, "rigid_work_of_separation_J_per_m2": 0.275, "spacing_between_outer_planes_A": 3.191}, "largest_force_eV_per_A": 0.033, "structure_from_learned_potential": {"cell_A": [[-7.703, -3.851, 0.0], [11.554, -19.257, 0.0], [0.0, 0.0, 34.011]], "symbols": ["Bi", "Cl", "Bi", "O", "O", "Cl", "Bi", "Cl", "Bi", "O", "O", "Cl", "Bi", "Cl", "Bi", "O", "O", "Cl", "Bi", "Cl", "Bi", "O", "O", "Cl", "Bi", "Cl", "Bi", "O", "O", "Cl", "Bi", "Cl", "Bi", "O", "O", "Cl", "Bi", "Cl", "Bi", "O", "O", "Cl", "Bi", "Cl", "Bi", "O", "O", "Cl", "Bi", "Cl", "Bi", "O", "O", "Cl", "Bi", "Cl", "Bi", "O", "O", "Cl", "Bi", "Cl", "Bi", "O", "O", "Cl", "Bi", "Cl", "Bi", "O", "O", "Cl", "Bi", "Cl", "Bi", "O", "O", "Cl", "Sn", "Sn", "Sn", "Sn", "Sn", "Sn", "Sn", "Sn", "Sn", "Sn", "Sn", "Sn", "Sn", "Sn", "Sn", "Sn", "Sn", "Sn", "Sn", "Sn", "Sn", "Sn", "Sn", "Sn", "Sn", "Sn", "Sn", "Sn", "Sn", "Sn", "Sn", "Sn", "Sn", "Sn", "Sn", "Sn", "Sn", "Sn", "Sn", "Sn", "Sn", "Sn", "Sn", "Sn", "Sn", "Sn", "Sn", "Sn", "Sn", "Sn", "Sn", "Sn", "Sn", "Sn", "Sn", "Sn", "Sn", "Sn", "Sn", "Sn", "Sn", "Sn", "Sn", "Sn", "Sn", "Sn", "Sn", "Sn", "Sn", "Sn", "Sn", "Sn", "Sn", "Sn", "Sn", "Sn", "Sn", "Sn", "Sn", "Sn", "Sn", "Sn", "Sn", "Sn", "Sn", "Sn", "Sn", "Sn", "Sn", "Sn", "Sn", "Sn", "Sn", "Sn", "Sn", "Sn", "Sn", "Sn", "Sn", "Sn"], "positions_A": [[-1.546, -22.746, 25.633], [0.381, -20.821, 27.011], [0.371, -20.829, 23.106], [-1.544, -20.82, 24.352], [0.378, -22.745, 24.349], [-1.547, -22.746, 21.622], [-1.544, -18.89, 25.631], [0.381, -16.965, 27.01], [0.372, -16.964, 23.112], [-1.546, -16.966, 24.351], [0.382, -18.895, 24.348], [-1.545, -18.902, 21.635], [2.309, -30.448, 25.628], [4.235, -28.524, 27.009], [4.229, -28.522, 23.105], [2.309, -28.522, 24.349], [4.234, -30.448, 24.347], [2.301, -30.454, 21.636], [2.31, -26.593, 25.626], [4.234, -24.669, 27.011], [4.23, -24.666, 23.102], [2.308, -24.669, 24.348], [4.235, -26.595, 24.347], [2.314, -26.599, 21.632], [2.304, -22.743, 25.627], [4.236, -20.821, 27.011], [4.243, -20.824, 23.112], [2.307, -20.818, 24.348], [4.236, -22.745, 24.352], [2.308, -22.741, 21.648], [2.306, -18.894, 25.624], [4.236, -16.966, 27.01], [4.241, -16.962, 23.105], [2.309, -16.969, 24.347], [4.234, -18.893, 24.348], [2.306, -18.892, 21.617], [2.309, -15.042, 25.626], [4.233, -13.115, 27.008], [4.231, -13.117, 23.095], [2.307, -13.116, 24.344], [4.236, -15.041, 24.348], [2.31, -15.041, 21.644], [6.157, -34.3, 25.622], [8.085, -32.375, 27.008], [8.082, -32.381, 23.098], [6.159, -32.373, 24.343], [8.083, -34.298, 24.344], [6.156, -34.29, 21.619], [6.159, -30.448, 25.625], [8.088, -28.524, 27.009], [8.086, -28.523, 23.11], [6.16, -28.521, 24.35], [8.087, -30.45, 24.345], [6.165, -30.438, 21.635], [6.16, -26.596, 25.627], [8.089, -24.67, 27.011], [8.085, -24.666, 23.104], [6.16, -24.669, 24.349], [8.086, -26.595, 24.35], [6.163, -26.592, 21.638], [6.162, -22.748, 25.632], [8.087, -20.818, 27.011], [8.081, -20.822, 23.099], [6.161, -20.821, 24.352], [8.087, -22.744, 24.348], [6.161, -22.741, 21.629], [10.007, -34.295, 25.628], [11.938, -32.374, 27.007], [11.937, -32.378, 23.097], [10.011, -32.373, 24.343], [11.935, -34.298, 24.35], [10.012, -34.308, 21.635], [10.01, -30.45, 25.624], [11.939, -28.522, 27.007], [11.937, -28.524, 23.1], [10.012, -28.525, 24.347], [11.935, -30.448, 24.341], [10.014, -30.453, 21.6], [-0.042, -0.009, 18.614], [1.523, -4.251, 18.645], [3.07, -8.439, 18.612], [4.594, -12.746, 18.64], [6.161, -16.896, 18.604], [-3.88, -1.88, 18.58], [-2.317, -6.098, 18.553], [-0.773, -10.31, 18.567], [0.745, -14.595, 18.578], [2.324, -18.787, 18.573], [4.839, -20.356, 18.071], [-5.177, -5.341, 18.072], [-3.613, -9.546, 18.062], [5.6, -9.974, 18.062], [7.184, -14.149, 18.07], [8.705, -18.391, 18.062], [-1.296, -3.338, 18.119], [0.258, -7.563, 18.094], [1.776, -11.844, 18.098], [3.333, -16.04, 18.107], [-0.522, -1.396, 15.894], [1.018, -5.633, 15.894], [2.559, -9.87, 15.894], [4.099, -14.106, 15.894], [5.64, -18.343, 15.894], [-4.374, -3.322, 15.894], [-2.833, -7.559, 15.894], [-1.293, -11.796, 15.894], [0.248, -16.032, 15.894], [9.491, -16.417, 15.894], [4.353, -21.774, 15.374], [-5.661, -6.753, 15.374], [3.583, -7.138, 15.374], [5.123, -11.374, 15.374], [6.664, -15.611, 15.374], [8.205, -19.848, 15.374], [-1.809, -4.827, 15.374], [-0.269, -9.064, 15.374], [1.272, -13.3, 15.374], [2.812, -17.537, 15.374], [-1.045, -2.793, 13.129], [0.496, -7.03, 13.129], [2.036, -11.266, 13.129], [3.577, -15.503, 13.129], [5.117, -19.74, 13.129], [-4.896, -4.719, 13.129], [-3.356, -8.955, 13.129], [-1.815, -13.192, 13.129], [7.428, -13.577, 13.129], [8.969, -17.814, 13.129], [-0.021, -0.061, 12.488], [1.52, -4.298, 12.488], [3.06, -8.534, 12.488], [4.601, -12.771, 12.488], [6.142, -17.008, 12.488], [-3.872, -1.987, 12.488], [-2.332, -6.224, 12.488], [-0.791, -10.46, 12.488], [0.75, -14.697, 12.488], [2.29, -18.933, 12.488], [-1.568, -4.19, 10.22], [-0.027, -8.426, 10.22], [1.514, -12.663, 10.22], [3.054, -16.899, 10.22], [4.595, -21.136, 10.22], [-5.419, -6.115, 10.22], [3.825, -6.5, 10.22], [5.365, -10.737, 10.22], [6.906, -14.974, 10.22], [8.446, -19.21, 10.22], [-0.543, -1.458, 9.682], [0.997, -5.694, 9.682], [2.538, -9.931, 9.682], [4.078, -14.168, 9.682], [5.619, -18.404, 9.682], [-4.395, -3.383, 9.682], [-2.854, -7.62, 9.682], [-1.314, -11.857, 9.682], [0.227, -16.093, 9.682], [9.47, -16.478, 9.682], [-2.09, -5.586, 7.518], [-0.549, -9.823, 7.518], [0.991, -14.059, 7.518], [2.532, -18.296, 7.518], [4.072, -22.532, 7.518], [1.762, -3.66, 7.518], [3.302, -7.897, 7.518], [4.843, -12.134, 7.518], [6.383, -16.37, 7.518], [7.924, -20.607, 7.518], [-1.066, -2.854, 7.0], [0.475, -7.091, 7.0], [2.015, -11.327, 7.0], [3.556, -15.564, 7.0], [5.096, -19.801, 7.0], [-4.917, -4.78, 7.0], [-3.377, -9.017, 7.0], [-1.836, -13.253, 7.0], [7.407, -13.638, 7.0], [8.948, -17.875, 7.0]]}, "structure_after_dft": {"cell_A": [[-7.703, -3.851, 0.0], [11.554, -19.257, 0.0], [0.0, 0.0, 34.011]], "symbols": ["Bi", "Cl", "Bi", "O", "O", "Cl", "Bi", "Cl", "Bi", "O", "O", "Cl", "Bi", "Cl", "Bi", "O", "O", "Cl", "Bi", "Cl", "Bi", "O", "O", "Cl", "Bi", "Cl", "Bi", "O", "O", "Cl", "Bi", "Cl", "Bi", "O", "O", "Cl", "Bi", "Cl", "Bi", "O", "O", "Cl", "Bi", "Cl", "Bi", "O", "O", "Cl", "Bi", "Cl", "Bi", "O", "O", "Cl", "Bi", "Cl", "Bi", "O", "O", "Cl", "Bi", "Cl", "Bi", "O", "O", "Cl", "Bi", "Cl", "Bi", "O", "O", "Cl", "Bi", "Cl", "Bi", "O", "O", "Cl", "Sn", "Sn", "Sn", "Sn", "Sn", "Sn", "Sn", "Sn", "Sn", "Sn", "Sn", "Sn", "Sn", "Sn", "Sn", "Sn", "Sn", "Sn", "Sn", "Sn", "Sn", "Sn", "Sn", "Sn", "Sn", "Sn", "Sn", "Sn", "Sn", "Sn", "Sn", "Sn", "Sn", "Sn", "Sn", "Sn", "Sn", "Sn", "Sn", "Sn", "Sn", "Sn", "Sn", "Sn", "Sn", "Sn", "Sn", "Sn", "Sn", "Sn", "Sn", "Sn", "Sn", "Sn", "Sn", "Sn", "Sn", "Sn", "Sn", "Sn", "Sn", "Sn", "Sn", "Sn", "Sn", "Sn", "Sn", "Sn", "Sn", "Sn", "Sn", "Sn", "Sn", "Sn", "Sn", "Sn", "Sn", "Sn", "Sn", "Sn", "Sn", "Sn", "Sn", "Sn", "Sn", "Sn", "Sn", "Sn", "Sn", "Sn", "Sn", "Sn", "Sn", "Sn", "Sn", "Sn", "Sn", "Sn", "Sn", "Sn"], "positions_A": [[-1.543, -22.747, 25.601], [0.38, -20.822, 26.981], [0.379, -20.824, 23.07], [-1.545, -20.824, 24.33], [0.378, -22.748, 24.33], [-1.548, -22.744, 21.641], [-1.545, -18.891, 25.594], [0.382, -16.967, 26.977], [0.384, -16.969, 23.072], [-1.542, -16.968, 24.322], [0.383, -18.898, 24.33], [-1.535, -18.908, 21.68], [2.314, -30.446, 25.602], [4.24, -28.52, 26.985], [4.236, -28.522, 23.076], [2.317, -28.52, 24.334], [4.238, -30.446, 24.33], [2.314, -30.46, 21.684], [2.312, -26.592, 25.6], [4.235, -24.667, 26.984], [4.238, -24.666, 23.076], [2.309, -24.669, 24.328], [4.239, -26.592, 24.332], [2.317, -26.6, 21.673], [2.307, -22.744, 25.598], [4.234, -20.822, 26.984], [4.238, -20.82, 23.072], [2.31, -20.821, 24.328], [4.236, -22.743, 24.332], [2.289, -22.742, 21.682], [2.307, -18.895, 25.597], [4.233, -16.967, 26.979], [4.241, -16.971, 23.07], [2.31, -16.974, 24.327], [4.235, -18.899, 24.326], [2.303, -18.91, 21.66], [2.312, -15.04, 25.588], [4.236, -13.116, 26.977], [4.237, -13.113, 23.052], [2.313, -13.113, 24.319], [4.238, -15.044, 24.319], [2.311, -15.054, 21.703], [6.167, -34.301, 25.59], [8.09, -32.375, 26.979], [8.09, -32.369, 23.066], [6.163, -32.371, 24.326], [8.089, -34.295, 24.319], [6.157, -34.274, 21.649], [6.164, -30.448, 25.598], [8.09, -28.522, 26.985], [8.096, -28.522, 23.078], [6.166, -28.519, 24.333], [8.093, -30.447, 24.332], [6.168, -30.438, 21.69], [6.165, -26.597, 25.602], [8.091, -24.667, 26.984], [8.089, -24.666, 23.077], [6.163, -24.666, 24.333], [8.092, -26.593, 24.335], [6.184, -26.566, 21.697], [6.162, -22.744, 25.602], [8.086, -20.818, 26.985], [8.084, -20.82, 23.066], [6.159, -20.82, 24.326], [8.088, -22.742, 24.333], [6.164, -22.752, 21.659], [10.013, -34.3, 25.592], [11.944, -32.376, 26.977], [11.934, -32.371, 23.066], [10.018, -32.37, 24.326], [11.939, -34.299, 24.325], [10.031, -34.283, 21.679], [10.018, -30.448, 25.601], [11.943, -28.522, 26.982], [11.943, -28.524, 23.07], [10.016, -28.524, 24.332], [11.94, -30.444, 24.326], [10.009, -30.459, 21.64], [0.018, 0.058, 18.54], [1.511, -4.291, 18.607], [3.246, -8.237, 18.369], [4.549, -12.791, 18.794], [6.338, -16.701, 18.372], [-3.86, -1.815, 18.523], [-2.31, -5.997, 18.446], [-0.569, -10.048, 18.34], [0.72, -14.558, 18.509], [2.476, -18.492, 18.314], [4.865, -20.304, 18.064], [-5.174, -5.35, 18.026], [-3.452, -9.327, 18.192], [5.585, -10.045, 18.011], [7.287, -13.912, 18.187], [8.77, -18.382, 18.029], [-1.264, -3.242, 18.114], [0.415, -7.245, 18.328], [1.815, -11.836, 18.032], [3.51, -15.71, 18.32], [-0.522, -1.396, 15.897], [1.018, -5.633, 15.897], [2.559, -9.87, 15.897], [4.099, -14.106, 15.897], [5.64, -18.343, 15.897], [-4.374, -3.322, 15.897], [-2.833, -7.559, 15.897], [-1.293, -11.796, 15.897], [0.248, -16.032, 15.897], [9.491, -16.417, 15.897], [4.353, -21.774, 15.33], [-5.661, -6.753, 15.33], [3.583, -7.138, 15.33], [5.123, -11.374, 15.33], [6.664, -15.611, 15.33], [8.205, -19.848, 15.33], [-1.809, -4.827, 15.33], [-0.269, -9.064, 15.33], [1.272, -13.3, 15.33], [2.812, -17.537, 15.33], [-1.045, -2.793, 13.102], [0.496, -7.03, 13.102], [2.036, -11.266, 13.102], [3.577, -15.503, 13.102], [5.117, -19.74, 13.102], [-4.896, -4.719, 13.102], [-3.356, -8.955, 13.102], [-1.815, -13.192, 13.102], [7.428, -13.577, 13.102], [8.969, -17.814, 13.102], [-0.021, -0.061, 12.525], [1.52, -4.298, 12.525], [3.06, -8.534, 12.525], [4.601, -12.771, 12.525], [6.142, -17.008, 12.525], [-3.872, -1.987, 12.525], [-2.332, -6.224, 12.525], [-0.791, -10.46, 12.525], [0.75, -14.697, 12.525], [2.29, -18.933, 12.525], [-1.568, -4.19, 10.316], [-0.027, -8.426, 10.316], [1.514, -12.663, 10.316], [3.054, -16.899, 10.316], [4.595, -21.136, 10.316], [-5.419, -6.115, 10.316], [3.825, -6.5, 10.316], [5.365, -10.737, 10.316], [6.906, -14.974, 10.316], [8.446, -19.21, 10.316], [-0.543, -1.458, 9.687], [0.997, -5.694, 9.687], [2.538, -9.931, 9.687], [4.078, -14.168, 9.687], [5.619, -18.404, 9.687], [-4.395, -3.383, 9.687], [-2.854, -7.62, 9.687], [-1.314, -11.857, 9.687], [0.227, -16.093, 9.687], [9.47, -16.478, 9.687], [-2.09, -5.586, 7.59], [-0.549, -9.823, 7.59], [0.991, -14.059, 7.59], [2.532, -18.296, 7.59], [4.072, -22.532, 7.59], [1.762, -3.66, 7.59], [3.302, -7.897, 7.59], [4.843, -12.134, 7.59], [6.383, -16.37, 7.59], [7.924, -20.607, 7.59], [-1.066, -2.854, 7.05], [0.475, -7.091, 7.05], [2.015, -11.327, 7.05], [3.556, -15.564, 7.05], [5.096, -19.801, 7.05], [-4.917, -4.78, 7.05], [-3.377, -9.017, 7.05], [-1.836, -13.253, 7.05], [7.407, -13.638, 7.05], [8.948, -17.875, 7.05]]}}], "notes_on_the_results": {"notes": ["in the second cell, the contact's top atoms have rearranged, by up to 0.41 Å over the learned potential's relaxation and DFT's, while the slab's underside was held flat, so the barriers and the step in the vacuum level include any change that this makes in the contact", "in the slab's own method the sheet's conduction edge lies at −0.14 eV from the Fermi level, so with 0.1 eV of smearing electrons enter that band and hold the Fermi level there; the electron barrier uses HSE06's edge with its spin–orbit shift, which lies at −0.21 eV from that one", "a negative electron barrier means that there is none, and its size is overstated, by up to 0.21 eV, since in the slab's own method, which has no spin–orbit coupling, that band begins to fill so much later"]}, "run_times": ["starting structure from the learned potential PET-MAD, 2 runs (158 to 178 atoms): 39 to 40 s each on 16 vCPUs (Intel Xeon).", "r²SCAN+rVV10 relaxation in our DFT code, 2 runs (158 to 178 atoms): 1,041 to 2,686 s each on 60 vCPUs (AMD EPYC).", "r²SCAN+rVV10 single point in our DFT code, 2 runs (158 to 178 atoms): 373 to 576 s each on 60 vCPUs (AMD EPYC, Intel Xeon).", "r²SCAN+rVV10 single points on the whole and its two parts in our DFT code, 2 runs (158 to 178 atoms): 420 to 502 s each on 60 vCPUs (AMD EPYC).", "HSE06 run on the free sheet of BiOCl for its spin–orbit shifts, without the coupling, started from r²SCAN, in our DFT code (6 atoms): 737 s on 16 vCPUs (Intel Xeon).", "HSE06 run on the free sheet of BiOCl for its spin–orbit shifts, with the coupling, started from r²SCAN, in our DFT code (6 atoms): 1,462 s on 16 vCPUs (Intel Xeon)."]}